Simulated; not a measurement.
{"formula": "Fe3Pd12Cu", "space_group": "P4/mmm", "property": "plasma frequency and Fermi velocity", "method": {"name": "r²SCAN", "program": "The DFT code and BoltzTraP2 26.3.1", "known_error": "In our tests on 28 metals, its plasma frequencies missed the measured ones by 13% in the median and were mostly too high, most of all in the magnets Fe and FeSn, at 1.7 and 2.6 times the measured."}, "notes": ["BoltzTraP2 interpolated the bands from 10710 irreducible k-points. The sums over the Fermi surface are at 300 K, without spin–orbit coupling. The plasma frequency is Drude's, unscreened. All electrons are taken to have one mean free path λ, which isn't calculated. Correlations that make electrons heavier are left out.", "These are the figures of the magnetic order that is given, and can change much with that order.", "The remaining notes are on the crystal's structure and ground state.", "r²SCAN puts the magnetic metals Cr, Fe and Co too low in energy beside many of their compounds, so one that has been made can seem unstable, most of all where that element is among its competing phases.", "r²SCAN can give a metal moments that are too large, or that the real one lacks, and can choose the wrong order."], "structure": {"cell": {"a": 3.859, "c": 15.397}, "sites": [["Fe", "1a", 0, 0, 0], ["Fe", "2g", 0, 0, 0.2535], ["Pd", "1c", 0.5, 0.5, 0], ["Pd", "1d", 0.5, 0.5, 0.5], ["Pd", "2h", 0.5, 0.5, 0.2496], ["Pd", "4i", 0, 0.5, 0.125], ["Pd", "4i", 0, 0.5, 0.374], ["Cu", "1b", 0, 0, 0.5]], "relaxed_in": "r²SCAN", "starting_structure": "a calculated one from the Alexandria database"}, "values": {"plasma_frequency_eV": 5.43, "rms_fermi_velocity_1e5_m_per_s": 4.91, "resistivity_times_mean_free_path_1e-16_ohm_m2": 11.0, "lowest_plasma_frequency_eV": 5.29, "highest_plasma_frequency_eV": 5.5, "resistivity_times_mean_free_path_along_best_axis_1e-16_ohm_m2": 10.2, "resistivity_times_mean_free_path_along_worst_axis_1e-16_ohm_m2": 13.2, "spin_polarisation_of_current_percent": 57}, "ground_state": {"method": "r²SCAN", "program": "dft", "energy_above_hull_meV_per_atom": 19, "magnetic_order": "ferromagnetic"}, "notes_on_the_results": {"notes": ["The plasma frequency is 5.50 eV in the ab plane and 5.29 along c, with a root mean square of 5.43.", "The resistivity times λ is 10.2 × 10⁻¹⁶ Ω m² in the ab plane and 13.2 along c, with a harmonic mean of 11.0.", "The mean plasma frequency is 4.82 eV for the majority spin and 2.51 eV for the minority spin, which add in squares. In these sums the two spins have 0.14 and 0.53 states per eV and atom, with root-mean-square velocities of 9.41 and 2.55 × 10⁵ m/s. With one relaxation time, the current's spin polarisation is 57%, in favour of the majority spin."]}, "run_times": {"this_property": ["r²SCAN single point with band energies, 86 runs (16 atoms, 1,152 k-points, spin-polarised): from 46 s to 3.4 min (both of those: bands at 160 k-points) on 16 vCPUs, summing to 2.4 h.", "BoltzTraP2, band interpolation and Boltzmann transport, 5 runs (16 atoms): from 13 s (26 bands, 45 irreducible k-points) to 43 s (28 bands, 1,530 irreducible k-points) on 4 vCPUs (AMD EPYC), summing to 2.5 min.", "BoltzTraP2, band interpolation and Boltzmann transport, 2 runs (16 atoms, 28 bands): 99 s (3,900 irreducible k-points) and 11 min (10,710 irreducible k-points) on 32 vCPUs (AMD EPYC).", "Together these used 46 vCPU-hours."]}}